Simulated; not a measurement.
{"formula": "MnBO3", "space_group": "P2_1/m", "property": "band gap", "method": {"name": "HSE06, without phonons or spin–orbit coupling", "program": "dft", "known_error": "In our tests on 44 magnetic insulators of 3d metals, HSE06 missed the measured gap, mostly an edge of absorption, by 0.7 eV on average, and was usually too wide."}, "notes": ["Whether the gap is direct is judged in the zone of the magnetic cell, which is twice as large as the crystal's primitive cell and folds its bands.", "Excitations within a partly filled d shell can absorb light far below this gap.", "The remaining notes are on the crystal's structure and ground state.", "r²SCAN+U can choose the wrong magnetic order, or give one to a crystal that really has none.", "With a U, an order of the d orbitals can distort a crystal far more than it really does."], "caution": "The crystal's structure or ground state is in some doubt; see the notes after the results.", "values": {"band_gap_eV": 2.86, "gap_type": "indirect", "least_direct_gap_eV": 2.97, "sizes_of_the_largest_moments_within_atomic_spheres_μB": {"Mn": 3.33}}, "structure": {"cell": {"a": 3.174, "b": 7.182, "c": 4.346, "beta": 106.65}, "sites": [["Mn", "2a", 0, 0, 0], ["B", "2e", 0.2435, 0.25, 0.5592], ["O", "2e", 0.0955, 0.25, 0.2301], ["O", "4f", 0.3267, 0.0852, 0.7261]], "relaxed_in": "r²SCAN+U (U = 1.7 eV on Mn)", "starting_structure": "a calculated one from the Alexandria database"}, "ground_state": {"method": "r²SCAN+U", "program": "dft", "energy_above_hull_meV_per_atom": 59, "band_gap_eV": 1.39, "magnetic_order": "antiferromagnetic"}, "notes_on_the_results": {"notes": ["The remaining notes are on the crystal's structure and ground state.", "The crystal's relaxation began in space group Cmcm with 10 atoms in the primitive cell, and didn't keep that symmetry.", "The crystal lies 59 meV per atom above another structure of this formula, one from the Materials Project in space group C2/c.", "Against the structure on which the magnetic orders were first compared, the lowest one's relaxation strains the crystal by up to 4.8% and shifts atoms by up to 0.12 Å."]}, "run_times": {"this_property": ["HSE06 single point with band energies (20 atoms, 40 k-points, bands at 9 k-points, spin-polarised): 45 s on 16 vCPUs (AMD EPYC)."]}}